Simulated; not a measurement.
{"formula": "TiPt", "space_group": "Pmma", "property": "a calculation that gave no result", "of": "relaxed structure and ground state", "method": {"name": "HSE06", "program": "VASP 6.6.1", "in_general": "The crystal is relaxed with density functional theory in VASP, a plane-wave PAW code, using HSE06, a hybrid functional with a quarter of exact exchange at short range, with spin. DFT starts from a learned potential's guess (PET-MAD or PET-OMat) where that lies near the starting structure, and from the starting structure too where the guess goes far. A few collinear magnetic orders are tried wherever a moment survives, and the relaxation keeps the starting symmetry unless such an order lowers it. All this is at 0 K, for perfectly ordered crystals, without zero-point energy, spin–orbit coupling, a Hubbard U or long-range dispersion forces. VASP gives the energies, forces and stresses, and our own optimiser moves the atoms and the cell, with the stress corrected for the finite cutoff."}, "notes": ["Its times may leave out other runs that it had begun."], "structure": {"relaxed_in": null, "starting_structure": "a calculated one from the Materials Project", "before_relaxation": {"space_group": "Pmma", "cell": {"a": 4.6, "b": 2.768, "c": 4.85}, "sites": [["Ti", "2e", 0.25, 0, 0.1988], ["Pt", "2f", 0.25, 0.5, 0.6878]]}}, "notes_on_the_results": {"notes": ["The magnetic cell is over our size limit for HSE06 in VASP, which counts its volume, electrons and k-points."]}, "run_times": {"this_calculation": ["VASP, r²SCAN single point, 15 runs (light settings): from 66 s (4 atoms, 72 k-points, spin-polarised) to 7.6 min (8 atoms, 192 k-points, spin-polarised) on 4 vCPUs, summing to 58 min.", "VASP, r²SCAN single point, 6 runs (8 atoms, spin-polarised): from 2.5 min (6×6×6 k-mesh, light settings) to 23 min (896 k-points) on 16 vCPUs, summing to 52 min.", "The learned potential PET-OMat, finite-difference Hessian to precondition DFT's relaxation, 8 runs: from 7 s (4 atoms) to 13 s (8 atoms) on 4 vCPUs, summing to 75 s.", "VASP, r²SCAN relaxation, 6 runs (spin-polarised): from 2.2 min (4 atoms, 320 k-points, 3 steps) to 29 min (8 atoms, 160 k-points, 6 steps) on 16 vCPUs, summing to 84 min.", "VASP, r²SCAN relaxation, 2 runs (8 atoms, 896 k-points, spin-polarised): 18 min (2 steps) and 25 min (3 steps) on 32 vCPUs.", "VASP, HSE06 single point, 2 runs (4 atoms, 45 k-points, spin-polarised): 20 to 34 min each on 16 vCPUs (AMD EPYC).", "Together these used 77 vCPU-hours."]}}